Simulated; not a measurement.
{"formula": "CaSnO3", "space_group": "Pnma", "property": "shifts of the vibrations at Γ with pressure", "method": {"name": "harmonic modes at Γ, from force constants by perturbation theory in r²SCAN, in cells with 2% less and more volume, with the shape and atoms relaxed", "program": "The DFT code, with our own scripts for the modes and their slopes", "known_error": "In our tests on 14 insulators without moments, half of 62 measured slopes, all under 10 cm⁻¹ per GPa, were met within 0.4, and nine in ten within 1.1."}, "notes": ["A Grüneisen parameter is −d ln ν/d ln V, and a slope is that times the frequency over the bulk modulus, both at zero pressure and 0 K.", "In our tests, two codes' Grüneisen parameters differed by up to 0.15 for lines above 170 cm⁻¹, and mostly by up to 0.4 for those from 90 to 150, and none under 90 was compared. For a line near 90 cm⁻¹ that pressure softens fast, they were −5.9 and −4.4.", "Polar modes are taken at their transverse frequencies.", "The values leave out spin–orbit coupling.", "The remaining notes are on the crystal's structure and ground state.", "The gap in r²SCAN is typically 20 to 30% too narrow, by our tests."], "values": {"highest_mode_slope_cm-1_per_GPa": 6.0, "highest_mode_gruneisen_parameter": 1.38, "least_gruneisen_parameter_of_modes_from_50_cm-1": 0.4, "modes": [{"frequency_cm-1": 103, "symmetry": "Au", "allowed_in": "neither Raman nor infrared", "gruneisen_parameter": 0.6, "slope_cm-1_per_GPa": 0.4, "kinetic_energy_and_motion": "Sn 55%, O 31%"}, {"frequency_cm-1": 113, "symmetry": "B2u", "allowed_in": "infrared", "gruneisen_parameter": 2.0, "slope_cm-1_per_GPa": 1.3, "kinetic_energy_and_motion": "Sn 56%, O 37%"}, {"frequency_cm-1": 143, "symmetry": "B3u", "allowed_in": "infrared", "gruneisen_parameter": 1.4, "slope_cm-1_per_GPa": 1.2, "kinetic_energy_and_motion": "Ca 45%, Sn 44%"}, {"frequency_cm-1": 150, "symmetry": "B1u", "allowed_in": "infrared", "gruneisen_parameter": 1.2, "slope_cm-1_per_GPa": 1.1, "kinetic_energy_and_motion": "Ca 47%, Sn 44%"}, {"frequency_cm-1": 153, "symmetry": "Au", "allowed_in": "neither Raman nor infrared", "gruneisen_parameter": 0.4, "slope_cm-1_per_GPa": 0.3, "kinetic_energy_and_motion": "Sn 93%"}, {"frequency_cm-1": 158, "symmetry": "Ag", "allowed_in": "Raman", "gruneisen_parameter": 2.9, "slope_cm-1_per_GPa": 2.8, "kinetic_energy_and_motion": "O 74%, Ca 26%"}, {"frequency_cm-1": 160, "symmetry": "B2u", "allowed_in": "infrared", "gruneisen_parameter": 2.2, "slope_cm-1_per_GPa": 2.1, "kinetic_energy_and_motion": "Ca 44%, Sn 34%, O 22%"}, {"frequency_cm-1": 172, "symmetry": "B3g", "allowed_in": "Raman", "gruneisen_parameter": 3.03, "slope_cm-1_per_GPa": 3.1, "kinetic_energy_and_motion": "Ca 75%, O 25%"}, {"frequency_cm-1": 173, "symmetry": "Au", "allowed_in": "neither Raman nor infrared", "gruneisen_parameter": 1.84, "slope_cm-1_per_GPa": 1.9, "kinetic_energy_and_motion": "Ca 71%, Sn 27%"}, {"frequency_cm-1": 173, "symmetry": "B1g", "allowed_in": "Raman", "gruneisen_parameter": 1.94, "slope_cm-1_per_GPa": 2.0, "kinetic_energy_and_motion": "O 84%, Ca 16%"}, {"frequency_cm-1": 184, "symmetry": "Ag", "allowed_in": "Raman", "gruneisen_parameter": 1.47, "slope_cm-1_per_GPa": 1.6, "kinetic_energy_and_motion": "Ca 89%"}, {"frequency_cm-1": 187, "symmetry": "B2g", "allowed_in": "Raman", "gruneisen_parameter": 1.51, "slope_cm-1_per_GPa": 1.7, "kinetic_energy_and_motion": "Ca 91%"}, {"frequency_cm-1": 196, "symmetry": "B1u", "allowed_in": "infrared", "gruneisen_parameter": 2.22, "slope_cm-1_per_GPa": 2.6, "kinetic_energy_and_motion": "Ca 52%, O 36%"}, {"frequency_cm-1": 206, "symmetry": "B3u", "allowed_in": "infrared", "gruneisen_parameter": 1.69, "slope_cm-1_per_GPa": 2.1, "kinetic_energy_and_motion": "Sn 60%, O 32%"}, {"frequency_cm-1": 210, "symmetry": "Au", "allowed_in": "neither Raman nor infrared", "gruneisen_parameter": 0.83, "slope_cm-1_per_GPa": 1.1, "kinetic_energy_and_motion": "O 78%, Sn 16%"}, {"frequency_cm-1": 220, "symmetry": "B3u", "allowed_in": "infrared", "gruneisen_parameter": 1.52, "slope_cm-1_per_GPa": 2.0, "kinetic_energy_and_motion": "Ca 63%, Sn 33%"}, {"frequency_cm-1": 223, "symmetry": "B2g", "allowed_in": "Raman", "gruneisen_parameter": 2.04, "slope_cm-1_per_GPa": 2.7, "kinetic_energy_and_motion": "O 56%, Ca 44%"}, {"frequency_cm-1": 228, "symmetry": "B1g", "allowed_in": "Raman", "gruneisen_parameter": 1.31, "slope_cm-1_per_GPa": 1.8, "kinetic_energy_and_motion": "Ca 63%, O 37%"}, {"frequency_cm-1": 236, "symmetry": "B2u", "allowed_in": "infrared", "gruneisen_parameter": 0.72, "slope_cm-1_per_GPa": 1.0, "kinetic_energy_and_motion": "Sn 68%, O 28%"}, {"frequency_cm-1": 239, "symmetry": "B1u", "allowed_in": "infrared", "gruneisen_parameter": 0.82, "slope_cm-1_per_GPa": 1.2, "kinetic_energy_and_motion": "Sn 68%, O 30%"}, {"frequency_cm-1": 256, "symmetry": "B2g", "allowed_in": "Raman", "gruneisen_parameter": 1.87, "slope_cm-1_per_GPa": 2.9, "kinetic_energy_and_motion": "Ca 58%, O 42%"}, {"frequency_cm-1": 263, "symmetry": "Au", "allowed_in": "neither Raman nor infrared", "gruneisen_parameter": 0.77, "slope_cm-1_per_GPa": 1.2, "kinetic_energy_and_motion": "Sn 86%"}, {"frequency_cm-1": 264, "symmetry": "B1u", "allowed_in": "infrared", "gruneisen_parameter": 0.93, "slope_cm-1_per_GPa": 1.5, "kinetic_energy_and_motion": "Sn 48%, O 32%, Ca 20%"}, {"frequency_cm-1": 264, "symmetry": "Ag", "allowed_in": "Raman", "gruneisen_parameter": 1.82, "slope_cm-1_per_GPa": 2.9, "kinetic_energy_and_motion": "Ca 76%, O 24%"}, {"frequency_cm-1": 272, "symmetry": "B3u", "allowed_in": "infrared", "gruneisen_parameter": 1.25, "slope_cm-1_per_GPa": 2.0, "kinetic_energy_and_motion": "O 87%"}, {"frequency_cm-1": 273, "symmetry": "B2u", "allowed_in": "infrared", "gruneisen_parameter": 0.95, "slope_cm-1_per_GPa": 1.6, "kinetic_energy_and_motion": "Sn 58%, Ca 23%, O 20%"}, {"frequency_cm-1": 283, "symmetry": "Ag", "allowed_in": "Raman", "gruneisen_parameter": 1.21, "slope_cm-1_per_GPa": 2.1, "kinetic_energy_and_motion": "O 100%"}, {"frequency_cm-1": 300, "symmetry": "B3g", "allowed_in": "Raman", "gruneisen_parameter": 0.81, "slope_cm-1_per_GPa": 1.5, "kinetic_energy_and_motion": "O 75%, Ca 25%"}, {"frequency_cm-1": 302, "symmetry": "B3u", "allowed_in": "infrared", "gruneisen_parameter": 1.65, "slope_cm-1_per_GPa": 3.0, "kinetic_energy_and_motion": "O 64%, Sn 29%"}, {"frequency_cm-1": 303, "symmetry": "B1u", "allowed_in": "infrared", "gruneisen_parameter": 1.93, "slope_cm-1_per_GPa": 3.5, "kinetic_energy_and_motion": "O 44%, Ca 39%, Sn 17%"}, {"frequency_cm-1": 323, "symmetry": "B3u", "allowed_in": "infrared", "gruneisen_parameter": 1.75, "slope_cm-1_per_GPa": 3.4, "kinetic_energy_and_motion": "Ca 46%, Sn 36%, O 19%"}, {"frequency_cm-1": 351, "symmetry": "B1g", "allowed_in": "Raman", "gruneisen_parameter": 1.96, "slope_cm-1_per_GPa": 4.2, "kinetic_energy_and_motion": "O 82%, Ca 18%"}, {"frequency_cm-1": 356, "symmetry": "B2g", "allowed_in": "Raman", "gruneisen_parameter": 1.15, "slope_cm-1_per_GPa": 2.5, "kinetic_energy_and_motion": "O 95%"}, {"frequency_cm-1": 362, "symmetry": "Ag", "allowed_in": "Raman", "gruneisen_parameter": 2.15, "slope_cm-1_per_GPa": 4.7, "kinetic_energy_and_motion": "O 92%"}, {"frequency_cm-1": 368, "symmetry": "B1u", "allowed_in": "infrared", "gruneisen_parameter": 1.15, "slope_cm-1_per_GPa": 2.5, "kinetic_energy_and_motion": "O 57%, Sn 34%"}, {"frequency_cm-1": 369, "symmetry": "Au", "allowed_in": "neither Raman nor infrared", "gruneisen_parameter": 1.88, "slope_cm-1_per_GPa": 4.2, "kinetic_energy_and_motion": "O 82%"}, {"frequency_cm-1": 374, "symmetry": "B2u", "allowed_in": "infrared", "gruneisen_parameter": 1.9, "slope_cm-1_per_GPa": 4.3, "kinetic_energy_and_motion": "O 80%, Sn 16%"}, {"frequency_cm-1": 392, "symmetry": "B1u", "allowed_in": "infrared", "gruneisen_parameter": 1.62, "slope_cm-1_per_GPa": 3.8, "kinetic_energy_and_motion": "O 80%"}, {"frequency_cm-1": 424, "symmetry": "B3u", "allowed_in": "infrared", "gruneisen_parameter": 1.2, "slope_cm-1_per_GPa": 3.1, "kinetic_energy_and_motion": "O 83%, Sn 15%"}, {"frequency_cm-1": 426, "symmetry": "B2g", "allowed_in": "Raman", "gruneisen_parameter": 1.36, "slope_cm-1_per_GPa": 3.5, "kinetic_energy_and_motion": "O 98%"}, {"frequency_cm-1": 427, "symmetry": "B1u", "allowed_in": "infrared", "gruneisen_parameter": 1.47, "slope_cm-1_per_GPa": 3.8, "kinetic_energy_and_motion": "O 93%"}, {"frequency_cm-1": 435, "symmetry": "B3g", "allowed_in": "Raman", "gruneisen_parameter": 1.3, "slope_cm-1_per_GPa": 3.4, "kinetic_energy_and_motion": "O 100%"}, {"frequency_cm-1": 439, "symmetry": "Ag", "allowed_in": "Raman", "gruneisen_parameter": 1.26, "slope_cm-1_per_GPa": 3.3, "kinetic_energy_and_motion": "O 100%"}, {"frequency_cm-1": 473, "symmetry": "B2g", "allowed_in": "Raman", "gruneisen_parameter": 1.23, "slope_cm-1_per_GPa": 3.5, "kinetic_energy_and_motion": "O 99%"}, {"frequency_cm-1": 493, "symmetry": "B3u", "allowed_in": "infrared", "gruneisen_parameter": 1.18, "slope_cm-1_per_GPa": 3.5, "kinetic_energy_and_motion": "O 83%"}, {"frequency_cm-1": 498, "symmetry": "B1g", "allowed_in": "Raman", "gruneisen_parameter": 2.21, "slope_cm-1_per_GPa": 6.6, "kinetic_energy_and_motion": "O 100%; stretches Sn–O"}, {"frequency_cm-1": 499, "symmetry": "B3g", "allowed_in": "Raman", "gruneisen_parameter": 2.31, "slope_cm-1_per_GPa": 7.0, "kinetic_energy_and_motion": "O 100%; stretches Sn–O"}, {"frequency_cm-1": 509, "symmetry": "Ag", "allowed_in": "Raman", "gruneisen_parameter": 2.08, "slope_cm-1_per_GPa": 6.4, "kinetic_energy_and_motion": "O 100%; stretches Sn–O"}, {"frequency_cm-1": 605, "symmetry": "Au", "allowed_in": "neither Raman nor infrared", "gruneisen_parameter": 1.95, "slope_cm-1_per_GPa": 7.1, "kinetic_energy_and_motion": "O 94%; stretches Sn–O"}, {"frequency_cm-1": 608, "symmetry": "B2u", "allowed_in": "infrared", "gruneisen_parameter": 1.71, "slope_cm-1_per_GPa": 6.3, "kinetic_energy_and_motion": "O 95%; stretches Sn–O"}, {"frequency_cm-1": 616, "symmetry": "B3u", "allowed_in": "infrared", "gruneisen_parameter": 1.66, "slope_cm-1_per_GPa": 6.2, "kinetic_energy_and_motion": "O 95%; stretches Sn–O"}, {"frequency_cm-1": 621, "symmetry": "B2u", "allowed_in": "infrared", "gruneisen_parameter": 1.85, "slope_cm-1_per_GPa": 6.9, "kinetic_energy_and_motion": "O 95%; stretches Sn–O"}, {"frequency_cm-1": 628, "symmetry": "Au", "allowed_in": "neither Raman nor infrared", "gruneisen_parameter": 1.67, "slope_cm-1_per_GPa": 6.3, "kinetic_energy_and_motion": "O 95%; stretches Sn–O"}, {"frequency_cm-1": 641, "symmetry": "B1u", "allowed_in": "infrared", "gruneisen_parameter": 1.57, "slope_cm-1_per_GPa": 6.1, "kinetic_energy_and_motion": "O 96%; stretches Sn–O"}, {"frequency_cm-1": 682, "symmetry": "B1g", "allowed_in": "Raman", "gruneisen_parameter": 1.46, "slope_cm-1_per_GPa": 6.0, "kinetic_energy_and_motion": "O 97%; stretches Sn–O"}, {"frequency_cm-1": 711, "symmetry": "B2g", "allowed_in": "Raman", "gruneisen_parameter": 1.31, "slope_cm-1_per_GPa": 5.6, "kinetic_energy_and_motion": "O 100%; stretches Sn–O"}, {"frequency_cm-1": 725, "symmetry": "B3g", "allowed_in": "Raman", "gruneisen_parameter": 1.38, "slope_cm-1_per_GPa": 6.0, "kinetic_energy_and_motion": "O 100%; stretches Sn–O"}], "bulk_modulus_GPa": 166, "percent_change_of_axes_for_1_percent_of_volume": {"a": 0.28, "b": 0.36, "c": 0.36}}, "measured": ["Measured: bulk modulus 163 GPa.", "Measured: bulk modulus 163 GPa (high-pressure diffraction)."], "structure": {"cell": {"a": 5.684, "b": 7.894, "c": 5.513}, "sites": [["Ca", "4c", 0.0533, 0.25, 0.4859], ["Sn", "4a", 0, 0, 0], ["O", "4c", 0.4614, 0.25, 0.6036], ["O", "8d", 0.2013, 0.5543, 0.6979]], "relaxed_in": "r²SCAN", "starting_structure": "a measured one from the Crystallography Open Database"}, "ground_state": {"method": "r²SCAN", "program": "dft", "energy_above_hull_meV_per_atom": 0, "magnetic_order": "none"}, "notes_on_the_results": {"notes": ["A separate calculation of its harmonic spectrum, by frozen waves, found no imaginary mode at its own wavevectors."]}, "run_times": {"this_property": ["r²SCAN relaxation in a fixed cell, 6 runs (20 atoms, 150 k-points): from 11 s (1 step) to 20 s (2 steps) on 16 vCPUs, summing to 84 s.", "r²SCAN DFPT Γ-point phonons with their ground state, 3 runs (20 atoms, 36 k-points): 30 to 33 s each on 16 vCPUs (AMD EPYC), summing to 96 s.", "Together these used 48 vCPU-minutes."]}}